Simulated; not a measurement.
{"formula": "Y3Al5O12", "space_group": "Ia-3d", "property": "relaxed structure and ground state", "method": {"name": "vdW-DF3-opt2", "program": "VASP 6.6.1", "in_general": "The crystal is relaxed with density functional theory in VASP, a plane-wave PAW code, using vdW-DF3-opt2, a nonlocal van der Waals functional, with spin. DFT starts from a learned potential's guess (PET-MAD or PET-OMat) where that lies near the starting structure, and from the starting structure too where the guess goes far. A few collinear magnetic orders are tried wherever a moment survives, and the relaxation keeps the starting symmetry unless such an order lowers it. All this is at 0 K, for perfectly ordered crystals, without zero-point energy, spin–orbit coupling or a Hubbard U. VASP gives the energies, forces and stresses, and our own optimiser moves the atoms and the cell, with the stress corrected for the finite cutoff."}, "structure": {"cell": {"a": 12.036}, "sites": [["Y", "24c", 0.125, 0, 0.25], ["Al", "16a", 0, 0, 0], ["Al", "24d", 0.375, 0, 0.25], ["O", "96h", 0.0304, 0.0512, 0.6489]], "relaxed_in": "vdW-DF3-opt2", "starting_structure": "a measured one from the Crystallography Open Database", "before_relaxation": {"space_group": "Ia-3d", "cell": {"a": 12}, "sites": [["Y", "24c", 0.125, 0, 0.25], ["Al", "16a", 0, 0, 0], ["Al", "24d", 0.375, 0, 0.25], ["O", "96h", 0.0303, 0.0506, 0.6488]]}}, "values": {"volume_Å3_per_atom": 10.9, "density_g_per_cm3": 4.52, "formation_energy_eV_per_atom": -3.52, "band_gap_eV": 4.53, "least_direct_gap_eV": 4.53, "magnetic_order": "none"}, "measured": ["Measured at an unlisted temperature: a = 12.000 Å (Dobrzycki et al., Inorganic Chemistry, 2004; COD 4312143). The relaxed volume is 0.9% larger. In the measured cell, the relaxed fractional coordinates put every atom within 0.01 Å of its measured place."], "notes_on_the_results": {"notes": ["Relaxed Y₃Al₅O₁₂: space group Ia-3d, 80 atoms in the primitive cell, 10.90 Å³ per atom, 4.52 g/cm³", "Neighbours: Y has 8 O (4 at 2.31 and 4 at 2.44 Å). Al1 has 6 O at 1.93 Å [AlO₆ octahedron, angles 87 to 93°]. Al2 has 4 O at 1.78 Å [AlO₄ tetrahedron, angles 100 to 114°]. O has 2 Al at 1.78 and 1.93 Å (130° apart) and 2 Y at 2.31 and 2.44 Å. The shortest Y–Al distance is 3.01 Å, Al–Al 3.36 Å and Y–Y 3.69 Å.", "Formation energy: −3.520 eV per atom, from hcp Y (space group P6_3/mmc), fcc Al (space group Fm-3m) and O₂ molecules.", "Magnetism: no moments survive from a start with parallel spins.", "Band gap (vdW-DF3-opt2): 4.53 eV, direct, at Γ."]}, "run_times": {"this_calculation": ["The learned potential PET-MAD, first guess at the structure, which DFT may not use (80 atoms): 15 s on 4 vCPUs (AMD EPYC).", "VASP, vdW-DF3-opt2 single point, 2 runs (80 atoms): 8.5 min (3×3×3 k-mesh) and 13 min (2×2×2 k-mesh, spin-polarised, light settings) on 32 vCPUs (AMD EPYC).", "The learned potential PET-OMat, finite-difference Hessian to precondition DFT's relaxation (80 atoms): 20 s on 4 vCPUs (AMD EPYC).", "VASP, vdW-DF3-opt2 relaxation (80 atoms, 2×2×2 k-mesh, 3 steps): 30 min on 32 vCPUs (AMD EPYC).", "VASP, vdW-DF3-opt2 single point with band energies (80 atoms, 3×3×3 k-mesh, bands at 10 k-points): 31 min on 32 vCPUs (Intel Xeon).", "Together these used 44 vCPU-hours."]}}